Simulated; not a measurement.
{"series": "Ions by the loss of X from Si(StBu)X3, in the gas", "what_changes": "the ligand X", "about": "These values are gathered from the members' own records, and the series may have further members that aren't given here. A pair of members is compared in the methods that have both. The methods disagree on it if two put it in opposite orders, each by more than any stated margin, and it's otherwise too close to tell if one is within that margin. Signs are counted likewise. A percentage is null where the mean size is within the margin. Agreement between methods doesn't show that they're right.", "quantities": [{"quantity": "the threshold at 0 K of dissociative attachment, with the electron on what is lost, in eV", "methods_and_checks": ["A threshold is the least energy that an electron has to bring for the parts at rest, with no barrier or resonance calculated, and a negative one means that the step gives out energy. Single points in PySCF, in a triple-zeta basis with diffuse functions (quadruple zeta for CCSD(T)), on ωB97X-D3(BJ) structures, with a shared spin–orbit shift and, unless the value is vertical, zero-point energy. A member may never have been made. Each ion has the lowest form that any start reached. Other isomers weren't searched for, and may lie lower. Thresholds of attachment aren't checked against measurements."], "members": [{"member": "e⁻ + SiH3(StBu) → SiH2(StBu) + H⁻ (X = H)", "ωB97M-V": 3.04, "PBE0-D3(BJ)": 2.98, "r²SCAN-D4": 2.89, "B2GP-PLYP-D3(BJ)": 3.18, "CCSD(T)": 3.07}, {"member": "e⁻ + SiMe3(StBu) → SiMe2(StBu) + CH3⁻ (X = Me)", "ωB97M-V": 3.85, "PBE0-D3(BJ)": 3.72, "r²SCAN-D4": 3.6, "B2GP-PLYP-D3(BJ)": 3.76, "CCSD(T)": 3.76}, {"member": "e⁻ + SiF3(StBu) → SiF2(StBu) + F⁻ (X = F)", "ωB97M-V": 3.56, "PBE0-D3(BJ)": 3.36, "r²SCAN-D4": 3.42, "B2GP-PLYP-D3(BJ)": 3.45, "CCSD(T)": 3.6}, {"member": "e⁻ + SiCl3(StBu) → SiCl2(StBu) + Cl⁻ (X = Cl)", "ωB97M-V": 1.1, "PBE0-D3(BJ)": 0.96, "r²SCAN-D4": 0.9, "B2GP-PLYP-D3(BJ)": 1.03, "CCSD(T)": 1.09}, {"member": "e⁻ + Si(OMe)3(StBu) → Si(OMe)2(StBu) + OCH3⁻ (X = OMe, methoxo)", "ωB97M-V": 3.75, "PBE0-D3(BJ)": 3.48, "r²SCAN-D4": 3.42, "B2GP-PLYP-D3(BJ)": 3.66}], "agreement": {"margin": 0.05, "all methods": {"on_each_member's_sign": {"agree": 5, "disagree": 0}, "on_each_pair's_order": {"agree": 9, "disagree": 0, "too_close_to_tell": 1}}, "PBE0-D3(BJ) against ωB97M-V": {"on_each_member's_sign": {"agree": 5, "disagree": 0}, "on_each_pair's_order": {"agree": 10, "disagree": 0}, "mean_difference": -0.16, "mean_absolute_difference_as_percent_of_the_mean_size": 5.2, "mean_absolute_difference_in_changes_between_members_as_percent_of_their_mean_size": 7.9}, "r²SCAN-D4 against ωB97M-V": {"on_each_member's_sign": {"agree": 5, "disagree": 0}, "on_each_pair's_order": {"agree": 9, "disagree": 0, "too_close_to_tell": 1}, "mean_difference": -0.214, "mean_absolute_difference_as_percent_of_the_mean_size": 7.0, "mean_absolute_difference_in_changes_between_members_as_percent_of_their_mean_size": 7.7}, "B2GP-PLYP-D3(BJ) against ωB97M-V": {"on_each_member's_sign": {"agree": 5, "disagree": 0}, "on_each_pair's_order": {"agree": 10, "disagree": 0}, "mean_difference": -0.044, "mean_absolute_difference_as_percent_of_the_mean_size": 3.3, "mean_absolute_difference_in_changes_between_members_as_percent_of_their_mean_size": 8.4}, "CCSD(T) against ωB97M-V": {"on_each_member's_sign": {"agree": 4, "disagree": 0}, "on_each_pair's_order": {"agree": 6, "disagree": 0}, "mean_difference": -0.0075, "mean_absolute_difference_as_percent_of_the_mean_size": 1.5, "mean_absolute_difference_in_changes_between_members_as_percent_of_their_mean_size": 4.9}}}, {"quantity": "the threshold at 0 K of dissociative ionisation, in eV", "methods_and_checks": ["A threshold is the least energy that an electron has to bring for the parts at rest, with no barrier or resonance calculated, and a negative one means that the step gives out energy. Single points in PySCF, in a triple-zeta basis with diffuse functions (quadruple zeta for CCSD(T)), on ωB97X-D3(BJ) structures, with a shared spin–orbit shift and, unless the value is vertical, zero-point energy. A member may never have been made. Each ion has the lowest form that any start reached. Other isomers weren't searched for, and may lie lower. The check that follows covers only the members that are marked as within it. On 16 measured thresholds of dissociative ionisation (of halomethanes, three hydrides and three carbonyls), ωB97M-V is off by a mean of 0.25 eV (2.1%), which passes the limit of 3% that was set beforehand, as do its trends."], "members": [{"member": "e⁻ + SiH3(StBu) → SiH2(StBu)⁺ + H + 2 e⁻ (X = H)", "ωB97M-V": 10.39, "PBE0-D3(BJ)": 10.3, "r²SCAN-D4": 10.35, "B2GP-PLYP-D3(BJ)": 10.29, "CCSD(T)": 10.46}, {"member": "e⁻ + SiMe3(StBu) → SiMe2(StBu)⁺ + CH3 + 2 e⁻ (X = Me)", "ωB97M-V": 9.63, "PBE0-D3(BJ)": 9.52, "r²SCAN-D4": 9.38, "B2GP-PLYP-D3(BJ)": 9.51, "CCSD(T)": 9.69}, {"member": "e⁻ + SiF3(StBu) → SiF2(StBu)⁺ + F + 2 e⁻ (X = F)", "ωB97M-V": 13.94, "PBE0-D3(BJ)": 13.79, "r²SCAN-D4": 13.91, "B2GP-PLYP-D3(BJ)": 13.91, "CCSD(T)": 14.08}, {"member": "e⁻ + SiCl3(StBu) → SiCl2(StBu)⁺ + Cl + 2 e⁻ (X = Cl)", "ωB97M-V": 11.44, "PBE0-D3(BJ)": 11.38, "r²SCAN-D4": 11.37, "B2GP-PLYP-D3(BJ)": 11.33, "CCSD(T)": 11.45}, {"member": "e⁻ + Si(OMe)3(StBu) → Si(OMe)2(StBu)⁺ + OCH3 + 2 e⁻ (X = OMe, methoxo)", "ωB97M-V": 10.86, "PBE0-D3(BJ)": 10.68, "r²SCAN-D4": 10.65, "B2GP-PLYP-D3(BJ)": 10.83}], "agreement": {"margin": 0.05, "all methods": {"on_each_member's_sign": {"agree": 5, "disagree": 0}, "on_each_pair's_order": {"agree": 10, "disagree": 0}}, "PBE0-D3(BJ) against ωB97M-V": {"on_each_member's_sign": {"agree": 5, "disagree": 0}, "on_each_pair's_order": {"agree": 10, "disagree": 0}, "mean_difference": -0.118, "mean_absolute_difference_as_percent_of_the_mean_size": 1.0, "mean_absolute_difference_in_changes_between_members_as_percent_of_their_mean_size": 3.1}, "r²SCAN-D4 against ωB97M-V": {"on_each_member's_sign": {"agree": 5, "disagree": 0}, "on_each_pair's_order": {"agree": 10, "disagree": 0}, "mean_difference": -0.12, "mean_absolute_difference_as_percent_of_the_mean_size": 1.1, "mean_absolute_difference_in_changes_between_members_as_percent_of_their_mean_size": 6.3}, "B2GP-PLYP-D3(BJ) against ωB97M-V": {"on_each_member's_sign": {"agree": 5, "disagree": 0}, "on_each_pair's_order": {"agree": 10, "disagree": 0}, "mean_difference": -0.078, "mean_absolute_difference_as_percent_of_the_mean_size": 0.7, "mean_absolute_difference_in_changes_between_members_as_percent_of_their_mean_size": 2.7}, "CCSD(T) against ωB97M-V": {"on_each_member's_sign": {"agree": 4, "disagree": 0}, "on_each_pair's_order": {"agree": 6, "disagree": 0}, "mean_difference": 0.07, "mean_absolute_difference_as_percent_of_the_mean_size": 0.6, "mean_absolute_difference_in_changes_between_members_as_percent_of_their_mean_size": 2.9}}}, {"quantity": "the threshold at 0 K of dissociative attachment, with the electron on what remains, in eV", "methods_and_checks": ["A threshold is the least energy that an electron has to bring for the parts at rest, with no barrier or resonance calculated, and a negative one means that the step gives out energy. Single points in PySCF, in a triple-zeta basis with diffuse functions (quadruple zeta for CCSD(T)), on ωB97X-D3(BJ) structures, with a shared spin–orbit shift and, unless the value is vertical, zero-point energy. A member may never have been made. Each ion has the lowest form that any start reached. Other isomers weren't searched for, and may lie lower. Thresholds of attachment aren't checked against measurements."], "members": [{"member": "e⁻ + SiH3(StBu) → SiH2(StBu)⁻ + H (X = H)", "ωB97M-V": 2.03, "PBE0-D3(BJ)": 1.95, "r²SCAN-D4": 2.0, "B2GP-PLYP-D3(BJ)": 2.08, "CCSD(T)": 2.04}, {"member": "e⁻ + SiMe3(StBu) → SiMe2(StBu)⁻ + CH3 (X = Me)", "ωB97M-V": 2.41, "PBE0-D3(BJ)": 2.38, "r²SCAN-D4": 2.25, "B2GP-PLYP-D3(BJ)": 2.39, "CCSD(T)": 2.35}, {"member": "e⁻ + SiF3(StBu) → SiF2(StBu)⁻ + F (X = F)", "ωB97M-V": 4.56, "PBE0-D3(BJ)": 4.52, "r²SCAN-D4": 4.72, "B2GP-PLYP-D3(BJ)": 4.67, "CCSD(T)": 4.68}, {"member": "e⁻ + SiCl3(StBu) → SiCl2(StBu)⁻ + Cl (X = Cl)", "ωB97M-V": 2.02, "PBE0-D3(BJ)": 2.06, "r²SCAN-D4": 2.12, "B2GP-PLYP-D3(BJ)": 2.04, "CCSD(T)": 2.01}, {"member": "e⁻ + Si(OMe)3(StBu) → Si(OMe)2(StBu)⁻ + OCH3 (X = OMe, methoxo)", "ωB97M-V": 3.34, "PBE0-D3(BJ)": 3.23, "r²SCAN-D4": 3.26, "B2GP-PLYP-D3(BJ)": 3.51}], "agreement": {"margin": 0.05, "all methods": {"on_each_member's_sign": {"agree": 5, "disagree": 0}, "on_each_pair's_order": {"agree": 9, "disagree": 0, "too_close_to_tell": 1}}, "PBE0-D3(BJ) against ωB97M-V": {"on_each_member's_sign": {"agree": 5, "disagree": 0}, "on_each_pair's_order": {"agree": 9, "disagree": 0, "too_close_to_tell": 1}, "mean_difference": -0.044, "mean_absolute_difference_as_percent_of_the_mean_size": 2.1, "mean_absolute_difference_in_changes_between_members_as_percent_of_their_mean_size": 5.5}, "r²SCAN-D4 against ωB97M-V": {"on_each_member's_sign": {"agree": 5, "disagree": 0}, "on_each_pair's_order": {"agree": 9, "disagree": 0, "too_close_to_tell": 1}, "mean_difference": -0.002, "mean_absolute_difference_as_percent_of_the_mean_size": 3.7, "mean_absolute_difference_in_changes_between_members_as_percent_of_their_mean_size": 12.8}, "B2GP-PLYP-D3(BJ) against ωB97M-V": {"on_each_member's_sign": {"agree": 5, "disagree": 0}, "on_each_pair's_order": {"agree": 9, "disagree": 0, "too_close_to_tell": 1}, "mean_difference": 0.066, "mean_absolute_difference_as_percent_of_the_mean_size": 2.6, "mean_absolute_difference_in_changes_between_members_as_percent_of_their_mean_size": 7.4}, "CCSD(T) against ωB97M-V": {"on_each_member's_sign": {"agree": 4, "disagree": 0}, "on_each_pair's_order": {"agree": 5, "disagree": 0, "too_close_to_tell": 1}, "mean_difference": 0.015, "mean_absolute_difference_as_percent_of_the_mean_size": 1.8, "mean_absolute_difference_in_changes_between_members_as_percent_of_their_mean_size": 7.0}}}]}